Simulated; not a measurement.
{"formula": "Pd3Te", "space_group": "Fm-3m", "property": "electron–phonon coupling and superconductivity", "method": {"name": "An attempt at harmonic phonons and their coupling to the electrons by linear response in PBEsol, with spin–orbit coupling", "program": "dft", "known_error": "In our tests on 11 heavy superconductors it gave 0.4 to 3.4 times the measured transition temperatures, and typically 0.8 times."}, "notes": ["The second relaxation has no spin–orbit coupling.", "It's in PBEsol since we don't run r²SCAN's linear response with spin–orbit coupling."], "caution": "The crystal's structure or ground state is in some doubt; see the notes after the results.", "structure": {"cell": {"a": 6.456}, "sites": [["Pd", "4a", 0, 0, 0], ["Pd", "8c", 0.25, 0.25, 0.25], ["Te", "4b", 0.5, 0.5, 0.5]], "relaxed_in": "r²SCAN", "starting_structure": "a calculated one from the Alexandria database"}, "values": {"electron_phonon_coupling_lambda": null, "superconducting_temperature_K": null}, "ground_state": {"method": "r²SCAN", "program": "dft", "energy_above_hull_meV_per_atom": 60, "magnetic_order": "none"}, "notes_on_the_results": {"notes": ["No value is given. In PBEsol it has an imaginary harmonic phonon, of 4.8i meV at q = (0.67, 0.67, 0) in the reciprocal axes of the cell that is given. The crystal may distort, or be held by its atoms' own motion, or the functional may be wrong. A mode this small can also come from too few k-points. In that phonon, Pd has 80% of the atoms' mean square displacement and Te 20%. Of the mean square motion between Pd and its nearest neighbours (Pd and Te), nearly all is across the bonds. For the linear response, the crystal was first relaxed again in PBEsol, where its volume is 2.9% smaller.", "The remaining notes are on the crystal's structure and ground state.", "Another structure of this formula, one from Alexandria in space group I-4, lies 24 meV per atom below the crystal."]}, "run_times": {"this_property": ["PBEsol single point (4 atoms, 5×5×5 k-mesh): 4 s on 4 vCPUs (Intel Xeon).", "PBEsol relaxation, 2 runs (4 atoms): 7 s (8×8×8 k-mesh, 5 steps) and 12 s (15×15×15 k-mesh, 4 steps) on 4 vCPUs (Intel Xeon).", "PBEsol+SOC DFPT electron–phonon coupling with its ground state, Boltzmann resistivity and Eliashberg equations, stopped early after an imaginary phonon (4 atoms, 9×9×9 k-mesh, 3×3×3 q-mesh): 2.4 min on 60 vCPUs (Intel Xeon).", "Together these used 2.4 vCPU-hours."]}}